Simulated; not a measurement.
{"formula": "CsGdCdTe3", "space_group": "Cmcm", "property": "refractive index and optical absorption", "method": {"name": "r²SCAN+rVV10 by independent particles, moved to HSE06's gap, without excitons, local fields, phonons or spin–orbit coupling", "program": "dft", "known_error": "We have no test on magnets, and in our tests on 54 other crystals with direct gaps over 1.2 eV, it missed the refractive index measured below the gap by 3% on average."}, "notes": ["In a magnet one shift for all transitions is crude, and those within an ion's own shell, which colour many such crystals, are missing. If p, d or f levels of Te form a band edge, spin–orbit coupling mixes them, which can brighten a weak or forbidden transition, though not one that parity forbids, and can shrink the spread between polarisations. r²SCAN+rVV10 misplaces the f levels of Gd, so the transitions from or to them are unreliable.", "The onsets share the error of HSE06's gap. In our tests on 150 semiconductors to which it gave 1 to 4 eV, HSE06 missed the measured gap by 0.3 eV on average, and was up to about 1 eV too narrow in ionic ones.", "The remaining notes are on the crystal's structure and ground state.", "The gap in r²SCAN+rVV10 is typically 20 to 30% too narrow, by our tests.", "With spin–orbit coupling a gap in r²SCAN+rVV10 is usually too narrow, so it needn't be nearer the real one than the gap without.", "r²SCAN+rVV10 can choose the wrong magnetic order, or give one to a crystal that really has none."], "caution": "Some of these results are doubtful; see the notes after them.", "values": {"refractive_index_at_long_wavelengths": 2.52, "electronic_permittivity": 6.35, "refractive_index_at_589_nm": 2.79, "refractive_index_at_589_nm_by_polarisation": {"along a": 2.87, "along b": 2.63, "along c": 2.87}, "birefringence_at_long_wavelengths": 0.157, "birefringence_at_589_nm": 0.241, "abbe_number": null, "onset_of_direct_absorption_at_1_per_μm_eV": 2.48, "onset_above_band_gap_eV": 0.25, "onset_of_direct_absorption_at_10_per_μm_eV": 2.96, "direct_absorption_at_589_nm_per_μm": 0, "efficiency_of_an_ideal_solar_cell_0.5_μm_thick_by_direct_absorption_percent": 11.7}, "structure": {"cell": {"a": 4.526, "b": 16.703, "c": 11.843}, "sites": [["Cs", "4c", 0, 0.2519, 0.25], ["Gd", "4a", 0, 0, 0], ["Cd", "4c", 0, 0.5407, 0.25], ["Te", "4c", 0, 0.9356, 0.25], ["Te", "8f", 0, 0.3743, 0.5471]], "relaxed_in": "r²SCAN+rVV10", "starting_structure": "a measured one from the Crystallography Open Database"}, "ground_state": {"method": "r²SCAN+rVV10", "program": "dft", "energy_above_hull_meV_per_atom": 0, "magnetic_order": "antiferromagnetic"}, "notes_on_the_results": {"notes": ["Every transition is moved up by 0.46 eV, which makes the least direct gap 2.31 eV, as in HSE06. The band gap in HSE06 is 2.24 eV, and without phonons nothing is absorbed between the two.", "The transition across r²SCAN+rVV10's least direct gap is forbidden or nearly so: its Kane energy 2|p|²/m is under 0.01 eV. The first transition at that point whose mean Kane energy is 1 eV or more lies 0.37 eV higher.", "Some polarisation reaches 1 per μm at 2.46 eV, and at 2.62 eV all of them do, a spread of 0.16 eV. By axis, it is first reached at 2.46 eV along a, 2.62 eV along b and 2.53 eV along c.", "Up to 9 eV, the mean ε₂, smoothed, has peaks of 8.6 at 3.9 eV and 8.6 at 5.1 eV.", "The mean index rises by 0.3548 from 656 to 486 nm, for an Abbe number of 5.1, which doesn't count, since the crystal absorbs at or near those wavelengths.", "Sunlight (AM1.5G) offers 10.0 mA/cm² above the band gap of 2.24 eV, of which a film 500 nm thick on a mirror, with no reflection at its front, absorbs 6.6 by direct transitions. With only the radiative loss of a perfect absorber with that gap, a film's efficiency would be 11.7%.", "Spin–orbit coupling, which is left out, narrows the band gap by an estimated 0.36 eV, and may move the onsets by as much. The absorption at 589 nm could then be much stronger. A solar cell's efficiency could be far from this one.", "The remaining notes are on the crystal's structure and ground state.", "The ground state's band edges weren't searched for again with spin–orbit coupling, so its gap with that may be too wide."]}, "run_times": {"this_property": ["HSE06 single point with band energies (24 atoms, 8 k-points, bands at 5 k-points, spin-polarised): 1.9 min on 32 vCPUs (AMD EPYC).", "PBEsol+U single point (24 atoms, 4 k-points, spin-polarised): 20 s on 4 vCPUs (AMD EPYC).", "HSE06 single point (24 atoms, 8 k-points, spin-polarised): 11 min on 32 vCPUs (AMD EPYC).", "r²SCAN+rVV10 single point with independent-particle optics, 2 runs (24 atoms, 48 k-points, spin-polarised): 3.4 min (1 k-point for the optics, 98 empty bands) and 58 min (199 empty bands) on 16 vCPUs (AMD EPYC).", "Together these used 23 vCPU-hours."]}}